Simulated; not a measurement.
{"formula": "Ca2NiAl3", "space_group": "P6_3/mmc", "property": "relaxed structure and formation energy", "method": {"name": "r²SCAN", "program": "dft", "known_error": "On alloys and other crystals with few anions or none in our tests, it missed measured formation enthalpies by 0.05 eV per atom and volumes by 1.5% on average. Its competing phases and elements may have used any of our builds. Put on one zero, their energies agreed within 0.13 meV per atom in nine of ten, but about one magnetic run in fifty ended in another state."}, "notes": ["A learned potential took the relaxation's first steps, and DFT finished it. No distortion of lower symmetry was looked for, except any that an order of spins or orbitals brings, so the crystal may be unstable against one.", "The hull is built from a list of measured and predicted phases of these elements, in the same method. Most of those were relaxed by a learned potential and then loosely by DFT, which in a few left the potential's cell as it was.", "In our tests the cohesive energies of 22 transition metals missed by 0.4 eV per atom on average, and a compound carries its elements' errors in proportion.", "The states at the Fermi level are averaged over about 0.1 eV.", "The formation energy is relative to fcc Ca, ferromagnetic fcc Ni and fcc Al.", "Our list of phases has no other structure of this formula, so none was compared."], "structure": {"cell": {"a": 5.591, "c": 8.58}, "sites": [["Ca", "4f", "1/3", "2/3", 0.0567], ["Ni", "2a", 0, 0, 0], ["Al", "6h", 0.841, 0.682, 0.25]], "relaxed_in": "r²SCAN", "before_relaxation": {"source": "a calculated one from the Alexandria database", "space_group": "P6_3/mmc", "cell": {"a": 5.614, "c": 8.644}, "sites": [["Ca", "4f", "1/3", "2/3", 0.0567], ["Ni", "2a", 0, 0, 0], ["Al", "6h", 0.8403, 0.6806, 0.25]]}}, "values": {"formation_energy_eV_per_atom": -0.394, "energy_above_hull_meV_per_atom": 36, "cohesive_energy_eV_per_atom": 3.66, "band_gap_eV": 0.0, "states_at_fermi_level_per_eV_per_atom": 0.45, "unenhanced_sommerfeld_coefficient_mJ_per_K2_per_mol_of_atoms": 1.05, "density_g_per_cm3": 3.14, "volume_Å3_per_atom": 19.36, "magnetic_order": "none", "dimensions_of_bonding": 3, "is_polar": false, "nearest_neighbours_Å": {"Ni–Al": 2.64, "Ca–Al": 3.13}, "neighbours": {"Ca": "9 Al (3 at 3.13 and 6 at 3.25 Å), 3 Ni at 3.26 Å and 4 Ca (1 at 3.32 and 3 at 3.37 Å)", "Ni": "6 Al at 2.64 Å and 6 Ca at 3.26 Å [icosahedron]", "Al": "2 Ni at 2.64 Å, 4 Al (2 at 2.67 and 2 at 2.92 Å) and 6 Ca (2 at 3.13 and 4 at 3.25 Å) [icosahedron]"}, "lowest_mixture_of_other_formulas": [{"formula": "CaNiAl2", "space_group": "Cmcm", "share_of_atoms": 0.667, "formation_energy_eV_per_atom": -0.5, "structure_is_by_analogy": true}, {"formula": "Ca4Al5", "space_group": "P6_3/mmc", "share_of_atoms": 0.268, "formation_energy_eV_per_atom": -0.315, "structure_is_by_analogy": true}, {"formula": "Ca8Al3", "space_group": "P-1", "share_of_atoms": 0.066, "formation_energy_eV_per_atom": -0.185, "structure_is_from": "the Materials Project"}], "energy_above_that_mixture_meV_per_atom": 36}, "notes_on_the_results": {"notes": ["The relaxed crystal is itself among the listed phases, one from Alexandria.", "No lower state came from starting with parallel or opposed spins."]}, "run_times": {"relaxation_and_ground_state": ["The learned potential PET-OMat, first guess at the structure, which DFT may not use (12 atoms): 11 s on 4 vCPUs (AMD EPYC).", "r²SCAN single point, 8 runs (12 atoms): from 7 s (192 k-points, light settings) to 20 s (196 k-points, spin-polarised, light settings) on 4 vCPUs (AMD EPYC), summing to 97 s.", "r²SCAN single point, 3 runs (24 atoms, spin-polarised, light settings): from 10 s (96 k-points) to 15 s (98 k-points) on 16 vCPUs (AMD EPYC), summing to 40 s.", "r²SCAN relaxation, 2 runs (12 atoms): 10 s (486 k-points, 4 steps) and 14 s (245 k-points, 6 steps) on 16 vCPUs (AMD EPYC).", "r²SCAN single point with band energies (12 atoms, 245 k-points, bands at 95 k-points): 11 s on 16 vCPUs (AMD EPYC).", "Together these used 27 vCPU-minutes."]}}